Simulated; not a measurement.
{"formula": "Ag3PbBr2F6", "space_group": "C2/m", "property": "magnetocrystalline anisotropy and orbital moments", "method": {"name": "r²SCAN with spin–orbit coupling, by second variation with a local stand-in for r²SCAN's exchange–correlation kernel in the spins' response", "program": "dft", "known_error": "On 20 ferromagnetic metals in our tests, given their measured structures and orders, it had the measured easy direction for 15 and the anisotropy constant within a factor of two for 10, but another order can reverse its sign."}, "notes": ["These values belong to the calculated collinear order, which may well not be the real one, and another order would have others.", "The finest k-mesh has 1,512 points, with 127 empty bands and a smearing of 0.1 eV.", "An element's sites are numbered as they come in the structure.", "The remaining notes are on the crystal's structure and ground state.", "Without a U, r²SCAN can turn an insulating oxide or halide with moments into a metal.", "r²SCAN can give a metal moments that are too large, or that the real one lacks, and can choose the wrong order."], "structure": {"cell": {"a": 13.27, "b": 6.758, "c": 4.954, "beta": 92.18}, "sites": [["Ag", "2a", 0, 0, 0], ["Ag", "4f", 0.25, 0.25, 0.5], ["Pb", "2d", 0, 0.5, 0.5], ["Br", "4i", 0.1856, 0, 0.8487], ["F", "4i", 0.3612, 0, 0.2893], ["F", "8j", 0.063, 0.2745, 0.2691]], "relaxed_in": "r²SCAN", "starting_structure": "a calculated one from the Alexandria database"}, "values": {"anisotropy_constant_MJ_per_m3": null}, "ground_state": {"method": "r²SCAN", "program": "dft", "energy_above_hull_meV_per_atom": 24, "magnetic_order": "ferromagnetic"}, "notes_on_the_results": {"notes": ["None of the figures below is given as a value, since it is an oxide or a halide that comes out as a metal, which is often false and then spoils the anisotropy.", "Spin–orbit coupling is added to the collinear state by second variation. In r²SCAN the spin moments within atomic spheres are Ag1 0.21, Ag2 0.10, Br 0.10 μB.", "The easiest direction comes out as b. Spins along [−0.08 0 1] cost 0.0286 meV per magnetic atom more, and along [302], the hardest, 0.1533. The barrier between the first two is K = 0.0206 MJ/m³, to within about 0.0221 from the k-points and their smearing.", "Orbital moments within atomic spheres, in second variation, with the spins along b and then along [−0.08 0 1], and positive where parallel to the atom's spin: Ag1 0.040 and 0.038; Ag2 0.013 and 0.010; Br 0.007 and 0.009 μB.", "The remaining notes are on the crystal's structure and ground state.", "The ground state's Fermi level lies about 0.5 eV below a gap of about 0.7 eV, with 1 hole between them for every 12 atoms."]}, "run_times": {"this_property": ["r²SCAN single point with force-theorem magnetic anisotropy, 2 runs (12 atoms, 189 k-points, spin-polarised): 1.9 min and 11 min (1,512-point k-mesh for the non-self-consistent bands) on 16 vCPUs (Intel Xeon).", "pymatgen, Ewald sums of magnetic dipoles: 1 s on 4 vCPUs (AMD EPYC).", "Together these used 3.6 vCPU-hours."]}}